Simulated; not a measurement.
{"formula": "BaClF", "space_group": "P4/nmm", "property": "relaxed structure and ground state", "method": {"name": "r²SCANh", "program": "dft", "in_general": "The crystal is relaxed with density functional theory in a plane-wave PAW code, using r²SCANh, a hybrid of r²SCAN with a tenth of exact exchange, with spin. DFT starts from a learned potential's guess (PET-MAD or PET-OMat) where that lies near the starting structure, and from the starting structure too where the guess goes far. A few collinear magnetic orders are tried wherever a moment survives, and the relaxation keeps the starting symmetry unless such an order lowers it. All this is at 0 K, for perfectly ordered crystals, without zero-point energy, spin–orbit coupling, a Hubbard U or long-range dispersion forces. Here r²SCAN relaxes each crystal first and searches its magnetic orders. r²SCANh then relaxes it again on a coarser k-mesh, and its energy is corrected to the usual mesh by the change that r²SCAN shows between the two. That leaves an error of about 2 meV per atom in an insulator, and up to 20 in a metal. Where both functionals give a crystal no moments and a gap of over 0.15 eV, and r²SCAN shows that the coarser mesh displaces its structure, that is corrected in the same way."}, "values": {"volume_Å3_per_atom": 23.36, "density_g_per_cm3": 4.54, "formation_energy_eV_per_atom": -3.671, "band_gap_eV": 6.72, "least_direct_gap_eV": 6.72, "magnetic_order": "none"}, "structure": {"origin_choice": 2, "cell": {"a": 4.401, "c": 7.235}, "sites": [["Ba", "2c", 0.25, 0.25, 0.2038], ["Cl", "2c", 0.25, 0.25, 0.6495], ["F", "2a", 0.75, 0.25, 0]], "relaxed_in": "r²SCANh", "starting_structure": "a measured one from the Crystallography Open Database", "before_relaxation": {"space_group": "P4/nmm", "origin_choice": 2, "cell": {"a": 4.394, "c": 7.225}, "sites": [["Ba", "2c", 0.25, 0.25, 0.2049], ["Cl", "2c", 0.25, 0.25, 0.6472], ["F", "2a", 0.75, 0.25, 0]]}}, "measured": ["Measured at an unlisted temperature: a = 4.394 Å and c = 7.225 Å (Sauvage, Acta Crystallographica B, 1974; COD 9013891). The relaxed volume is 0.5% larger. In the measured cell, the relaxed fractional coordinates put every atom within 0.02 Å of its measured place."], "notes_on_the_results": {"notes": ["Relaxed BaClF: space group P4/nmm, 6 atoms in the primitive cell, 23.36 Å³ per atom, 4.54 g/cm³", "Neighbours: Ba has 4 F at 2.65 Å and 5 Cl (1 at 3.23 and 4 at 3.29 Å) [1 more Cl at 4.01 Å]. Cl has 5 Ba (1 at 3.23 and 4 at 3.29 Å). F has 4 Ba at 2.65 Å.", "Formation energy: −3.671 eV per atom, from bcc Ba (space group Im-3m), Cl₂ molecules and F₂ molecules.", "Magnetism: no moments.", "r²SCAN had relaxed the crystal to 23.42 Å³ per atom.", "Band gap (r²SCANh): 6.72 eV, direct, at Γ. On this structure r²SCAN's gap is 5.95 eV, and direct."]}, "run_times": {"this_calculation": ["r²SCAN single point, 4 runs (6 atoms): from 2 s (32 k-points) to 6 s (64 k-points, spin-polarised) on 4 vCPUs (AMD EPYC), summing to 14 s.", "r²SCAN relaxation (6 atoms, 64 k-points, 5 steps): 10 s on 4 vCPUs (AMD EPYC).", "r²SCANh relaxation (6 atoms, 32 k-points, 4 steps): 19 s on 16 vCPUs (AMD EPYC).", "r²SCAN single point with band energies, 2 runs (6 atoms, 64 k-points): 2 s (bands at 3 k-points) and 4 s (bands at 63 k-points) on 4 vCPUs (AMD EPYC).", "r²SCANh single point (6 atoms, 75 k-points): 6 s on 16 vCPUs (AMD EPYC).", "Together these used 8.7 vCPU-minutes."]}}